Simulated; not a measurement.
{"formula": "Mn2TiO4", "space_group": "P4_322", "property": "surface energy and band edges", "of": {"face": "(1 0 1)", "terminations": ["O, with MnTi at 1.12 Å beneath it as cut", "2 Mn, with 2 O at 0.61 Å beneath it as cut"]}, "method": {"name": "r²SCAN+U (U = 1.7 eV on Mn and 1.4 eV on Ti) on a slab", "program": "dft"}, "notes": ["The cut isn't flat, but goes round some atoms.", "The cut breaks 15.3 Mn–O (2.06 to 2.20 Å) and 3.1 Ti–O (1.98 to 2.06 Å) bonds per nm², for the two new faces together.", "The slab's two sides differ, so its energy and stress are their means, and any pair of numbers is in the order of the terminations.", "With a U, the d or f electrons at a face may have several states, and no other was sought.", "The slab is bare and stoichiometric. A learned potential (PET-OMat) chose its cut.", "The remaining notes are on the crystal's structure and ground state.", "In our tests on oxides of divalent Mn or Ni, the gap in r²SCAN with a U was mostly too narrow, by up to 1.8 eV.", "r²SCAN+U can choose the wrong magnetic order, or give one to a crystal that really has none."], "caution": "Some of these results are doubtful; see the notes after them.", "values": {"mean_surface_energy_J_per_m2": null, "ionisation_energy_eV": null, "electron_affinity_eV": null}, "structure": {"cell": {"a": 6.168, "c": 8.59}, "sites": [["Mn", "4a", 0, 0.2528, 0], ["Mn", "4c", 0.2512, 0.2512, 0.625], ["Ti", "4b", 0.5, 0.245, 0], ["O", "8d", 0.0354, 0.2716, 0.2538], ["O", "8d", 0.2702, 0.4845, 0.0209]], "relaxed_in": "r²SCAN+U (U = 1.7 eV on Mn and 1.4 eV on Ti)", "starting_structure": "a calculated one from the Materials Project", "slab": {"atoms": 112, "thickness_A": 20.0, "surface_cell": {"a": 6.17, "b": 10.57, "gamma": 90.0}}}, "ground_state": {"method": "r²SCAN+U", "program": "dft", "energy_above_hull_meV_per_atom": 0, "magnetic_order": "ferrimagnetic"}, "notes_on_the_results": {"notes": ["As cut, the slab has an electric field inside, from a polar cut or from charge that passes between its sides, and it wasn't relaxed. Another termination of this face needn't have one. Such a field tilts a slab's levels, and makes its energy depend on its thickness. So its figures are unreliable, and none is given as a value."], "on_the_method": {"known_error": "None applies, since it gives no value."}}, "run_times": {"this_property": ["The learned potential PET-OMat, first guess at the structure, which DFT may not use (28 atoms): 10 s on 4 vCPUs (Intel Xeon).", "The learned potential PET-OMat, screening and relaxations of candidate slabs, 5 runs: from 76 s (at most 96 atoms, 1 face) to 6.3 min (at most 200 atoms, 6 faces) on 16 vCPUs (AMD EPYC), summing to 16 min.", "r²SCAN+U relaxation in a fixed cell, 4 runs (spin-polarised, cell with vacuum, 6 steps): from 48 s (56 atoms, 6 k-points) to 3.1 min (140 atoms, 4 k-points) on 16 vCPUs (AMD EPYC), summing to 7.4 min.", "r²SCAN+U single point, 14 runs (spin-polarised): from 26 s (56 atoms, 4 k-points, cell with vacuum) to 15 min (84 atoms, 81 k-points, cell with vacuum) on 16 vCPUs (AMD EPYC), summing to 51 min.", "r²SCAN+U single point, 4 runs (28 atoms, spin-polarised): from 35 s (48 k-points) to 63 s (40 k-points) on 4 vCPUs (AMD EPYC), summing to 3.3 min.", "r²SCAN+U single point (112 atoms, 54 k-points, spin-polarised, cell with vacuum): 17 min on 32 vCPUs (AMD EPYC).", "r²SCAN+U single point with band energies, 2 runs (spin-polarised, cell with vacuum): 4.6 min (84 atoms, 12 k-points, bands at 20 k-points) and 12 min (140 atoms, 9 k-points, bands at 16 k-points) on 16 vCPUs (AMD EPYC).", "r²SCAN+U single point with band energies (28 atoms, 32 k-points, bands at 1 k-point, spin-polarised): 31 s on 4 vCPUs (AMD EPYC).", "HSE06 single point with band energies (28 atoms, 32 k-points, bands at 2 k-points, spin-polarised): 2.3 min on 16 vCPUs (Intel Xeon).", "HSE06 single point, 2 runs (4 k-points, spin-polarised, cell with vacuum): 2.4 min (56 atoms) and 5.2 min (84 atoms) on 16 vCPUs (AMD EPYC).", "Together these used 36 vCPU-hours.", "These runs were for 4 cuts of its faces together."]}}